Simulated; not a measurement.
{"formula": "Zn2SnSiAs4", "space_group": "I-4", "property": "point defect", "of": {"defect": "Al on Zn's site", "site": ["Zn", "2a", 0, 0, 0]}, "method": {"name": "r²SCAN supercell at one k-point, searched from several starting structures in PBEsol, corrected for its size, and set against HSE06's band edges", "program": "VASP 6.6.1, with our DFT code for the band edges and the permittivity, and pydefect 0.10.1 for the correction", "known_error": "Twenty donors' levels were 0.15 eV from measured ones on average, but the seven deeper than 0.1 eV were 0.4 off and the worst 1.4; formation energies were 0.5 eV off for Schottky and Frenkel pairs, nearly all in halides, and a like calculation of neutral oxygen vacancies was 0.8 eV off."}, "notes": ["Charges from +1 to −1 were calculated, in a supercell of 48 atoms whose images lie 10.7 Å apart. There, at one mean-value k-point, away from Γ, VASP relaxed twelve defect structures with PBEsol, and then, with r²SCAN, the best at each charge that the defect held. A relaxation stops, often at its first step in the second functional, once it is predicted to gain under 4 meV more in the first or 8 meV in the second, and that gain is counted. One that runs out of steps may have up to 50 meV left. The size correction (after Kumagai and Oba) uses a static permittivity of 14.0 to 14.2 by axis. Of two sites it is on the one that is lowest at a charge of +1, by 0.06 eV in PBEsol. Its other charges were started only there, and on another site its levels may differ.", "Only the nearest neighbours are listed, so longer bonds may be left out."], "values": {"host_band_gap_eV": 1.36, "stable_charges": [1, 0], "transition_levels": [{"charges": "+1/0", "above_valence_band_eV": 1.36, "below_conduction_band_eV": 0.01, "kind": "shallow donor"}], "formation_energy_with_fermi_level_at_valence_band_top_eV": {"+1": -0.41, "0": 0.94, "-1": 2.96}, "formation_energy_with_fermi_level_in_mid_gap_eV": 0.27, "growth_for_these_energies": {"favours_the_defect": "most", "chemical_potentials_from_elements_at_0_K_eV": {"Al": -1.08, "Zn": -0.69}, "in_equilibrium_with": ["the phases into which the crystal would decompose, in its place", "solid ZnSiAs₂ from the Materials Project", "solid AlAs from the Materials Project", "solid SiAs (structure by analogy)"]}}, "structure": {"cell": {"a": 5.733, "c": 11.356}, "sites": [["Zn", "2a", 0, 0, 0], ["Zn", "2c", 0, 0.5, 0.25], ["Sn", "2b", 0, 0, 0.5], ["Si", "2d", 0, 0.5, 0.75], ["As", "8g", 0.2297, 0.2454, 0.8672]], "relaxed_in": "r²SCAN", "starting_structure": "a calculated one from the Open Quantum Materials Database"}, "ground_state": {"method": "r²SCAN", "program": "our DFT code", "energy_above_hull_meV_per_atom": 7, "magnetic_order": "none"}, "notes_on_the_results": {"notes": ["Aligned by the mean electrostatic potential, HSE06's valence-band top lies 0.20 eV below r²SCAN's, and its conduction-band bottom 0.19 eV above r²SCAN's, whose gap is 0.97 eV with the supercell's settings. These values leave out spin–orbit coupling, which narrows the ground state's gap by 0.10 eV. Unless it is said below, a deep level stays put while those edges move, so its depth changes by that edge's shift.", "The level (+1/0) is shallow: no deeper state of its electron was found by a search that began in PBEsol, and a hydrogen-like model with a calculated band mass of 0.092 free-electron masses binds it by under 0.01 eV. No negative state was found to be stable in the gap (though the crossing (+1/−1) lies only 0.32 eV inside the conduction band).", "At a charge of +1, it has 4 As at 2.48 Å, where Zn had 4 As at 2.45 Å.", "At a charge of −1 it or the atoms near it can rearrange, but the best such structure that was found misses being stable by 0.65 eV where it comes nearest: it has 4 As at 2.47 to 2.51 Å and 1 Sn at 2.99 Å, where Zn had 4 As at 2.45 Å, and one Sn atom has moved 1.2 Å towards the defect's site.", "These energies put the crystal 7 meV per atom above its competing phases of other formulas, which is within the functional's error, so it is taken as level with them, which narrows the chemical potentials' range or fixes them.", "With the Fermi level less than 0.41 eV above the valence-band top its energy is below zero, so it would form until it had pushed the Fermi level back.", "The remaining notes are on the crystal's structure and ground state.", "At its size, the gap in r²SCAN is typically 20 to 40% too narrow, by our tests, and can be under half the real one."]}, "run_times": {"this_property": ["Our DFT code, r²SCAN single point (8 atoms, 4×4×4 k-mesh): 9 s on 4 vCPUs (AMD EPYC).", "Our DFT code, HSE06 single point with band energies (8 atoms, 75 k-points, bands at 3 k-points): 60 s on 16 vCPUs (AMD EPYC).", "Our DFT code, r²SCAN single point with band energies (8 atoms, 5×5×5 k-mesh, bands at 4 k-points): 12 s on 4 vCPUs (AMD EPYC).", "Our DFT code, r²SCAN DFPT Γ-point phonons, permittivity and Born charges with their ground state (8 atoms, 128 k-points, further k-points of its own for the field's response): 63 s on 16 vCPUs (AMD EPYC).", "pydefect, finite-size charge corrections, 11 runs: 2 s each on 4 vCPUs (AMD EPYC), summing to 22 s.", "Its runs, timed or not, include those on the perfect crystal, and any on an element, but not those behind its hull of competing phases."]}}